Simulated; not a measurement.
{"formula": "MgGeO3", "space_group": "R-3", "property": "barrier to an ion's migration", "of": {"ion": "Mg", "charge": 2, "mechanism": "vacancy", "path": "the easiest"}, "method": {"name": "r²SCAN in a supercell, on paths from nudged elastic bands in the learned potential PET-MAD", "program": "The DFT code, with UPET 0.3.1 and ASE 3.30 for the paths", "known_error": "For doubly charged ions in crystals without moments we have compared only four barriers with measurements, which plain r²SCAN missed by 0.1 to 0.3 eV, three of them too low."}, "notes": ["The barrier is the least energy, above the lowest form of one isolated vacancy, at which the hops that were found join into an endless path. The energy to make the vacancy, its binding to other defects, and zero-point motion are left out.", "The supercell has 80 atoms and repeats every 9.9 Å, with the crystal's lattice held. The vacancy is made by removing Mg²⁺, against a uniform background charge, so no polaron goes with it.", "The potential's own figures and the size corrections come from structures that the learned potential PET-MAD relaxed and DFT didn't. The potential was trained on r²SCAN, and has no notion of charge.", "Each energy has its own size correction, for the strain between the defect and its periodic copies, which the potential finds in a cell of 320 atoms.", "The search follows a limited number of forms and hops, and can miss a lower path.", "Fixed settings of the search for hops, unless a run says otherwise: BFGS relaxes the defect's forms to 0.015 eV/Å or for 150 steps, whichever comes first. Each hop is first relaxed halfway along, in up to 5 of the roomiest ways past the atoms in between. Only hops that may bear on a barrier, and a few more, get a band, by one of those ways. Another way gets one only if its middle lies below that band's top, so a lower way can be missed. A band starts with 5 to 9 images between its ends, and has springs of 1 eV/Å² and the improved tangent. FIRE moves it to 0.3 eV/Å or for 25 steps, and then, with its top image climbing and looser limits for the others, to 0.04 eV/Å or for 80 steps. A band that passes a resting place is split there. A top image that hasn't settled is then moved on its own, by BFGS. A hop is given up if its ends relax to other places, if over 0.12 eV/Å is left on its top image, or if an atom jumps over 2.2 Å between images. In a larger cell BFGS relaxes each form and saddle to 0.01 eV/Å or for 110 steps, with a saddle kept from moving along its unstable mode, or along its band if none is found. It counts as lost there if its fastest atom's distance to one of its 4 nearest neighbours changes by over 0.3 Å. Any band still running 120 minutes into the search is stopped, and so is any relaxation at 180 minutes.", "Fixed settings of the denser bands in PET-MAD: up to 12 hops that still have no saddle, and may decide the easiest path or the barrier that was asked for, get such bands from two starts, and keep the lower. Those have 7 to 35 images between their ends, whatever number the run has set, and springs of 5 eV/Å². FIRE moves them whole for up to 250 steps, and only then do their top images climb, by BFGS. They are given up 220 minutes into the search, and in this potential the search's other two limits on time are 180 minutes longer than usual.", "Fixed settings of DFT's correction of a hop: it takes up to 10 quasi-Newton steps, which start from the potential's force constants and move no atom over 0.2 Å. They end once the next is predicted to change the energy by under 0.02 eV, or 0.06 after the last that is allowed, and that change is added. A saddle whose first forces reach 0.15 eV/Å (rms) is also tested by a step off it, if any step is left.", "The remaining notes are on the crystal's structure and ground state.", "The measured crystal that matches it was made under high pressure, and may be only metastable at normal pressure.", "A real form can lie above another if it is made at high pressure or temperature. DFT can also misrank two forms, as r²SCAN puts rutile above anatase, and hcp Co above bcc.", "The gap in r²SCAN is typically 20 to 30% too narrow, by our tests."], "caution": "The crystal's structure or ground state is in some doubt; see the notes after the results.", "values": {"barrier_eV": 1.24, "path_crosses_the_crystal": "in all three directions", "hops_calculated_in_DFT": [{"between": "the plain vacancy and the plain vacancy", "length_Å": 2.94, "saddle_above_the_lowest_form_eV": 1.24}], "neighbours_of_the_moving_ion": {"at_the_limiting_saddle": "2 O at 1.79 Å", "nearest_other_atom_there": "O at 2.19 Å", "nearest_O_there_had_they_not_moved": "1.50 Å", "nearest_O_when_it_is_on_its_lattice_site": "6 at 2.02 to 2.18 Å"}, "size_correction_in_the_barrier_eV": -0.01, "by_the_learned_potential_alone": {"barrier_eV": 1.18, "energies_along_the_limiting_hop_without_size_correction_eV": [0.13, 0.41, 0.87, 1.19, 0.89, 0.41, 0.13], "limiting_hop_bows_by_Å": 0.2}}, "structure": {"cell": {"a": 4.943, "c": 13.749}, "sites": [["Mg", "6c", 0, 0, 0.1415], ["Ge", "6c", 0, 0, 0.3463], ["O", "18f", 0.0175, 0.3759, 0.9227]], "relaxed_in": "r²SCAN", "starting_structure": "a measured one from the Crystallography Open Database"}, "ground_state": {"method": "r²SCAN", "program": "dft", "energy_above_hull_meV_per_atom": 9, "magnetic_order": "none"}, "notes_on_the_results": {"notes": ["As the potential relaxes it, without DFT, the vacancy is split, with one Mg between two empty sites that lie 3.89 Å apart (that Mg has 6 O at 2.06 Å and 6 Ge at 2.89 Å). It is 0.27 eV higher on a single site.", "For the vacancy, DFT's energy is that of a structure which the potential relaxed and DFT didn't, since DFT's forces on it were already small. The path that was followed crosses the crystal in the ab plane. With other hops, which only the potential followed here and puts no higher than the limiting one, a path crosses the crystal in all three directions.", "On the potential's vacancy and saddle, r²SCAN found forces of 0.08 eV/Å (rms). Relaxing the saddle in r²SCAN moved atoms by up to 0.03 Å. That took 1 step for the saddle.", "Of 4 candidate hops, the potential has a finished band for each. With no correction for the cell's size, it has the limiting hop's top at 1.19 eV. The lowest hop that this calculation left to the potential is one from the split vacancy to the plain vacancy, of 1.94 Å along c, with its top at 0.82 eV.", "Joining hops into one network in all three directions takes 1.24 eV, by a calculation that rests partly on structures which only the potential relaxed.", "In the supercell the potential has 1.19 eV for the saddle that limits its own easiest path, and on the same structures, with no atom moved, a second potential, PET-OMat, has 1.23 eV.", "The remaining notes are on the crystal's structure and ground state.", "The crystal lies 9 meV per atom above another structure of this formula, a measured one (COD 9000963) in space group C2/c."]}, "run_times": {"this_property": ["The learned potential PET-MAD, relaxations and nudged elastic bands for a vacancy's hops, then single points of the smaller cell in PET-OMat (79 atoms, at least 4 paths, minima and saddles relaxed again with 319 atoms): 7.7 min on 16 vCPUs (AMD EPYC).", "The learned potential PET-MAD, finite-difference Hessian to precondition DFT's steps, 2 runs (79 atoms): 1.8 to 1.9 min each on 4 vCPUs (AMD EPYC).", "r²SCAN single point, 3 runs (79 atoms, 1 k-point, charged cell): 15 to 21 s each on 4 vCPUs (AMD EPYC), summing to 54 s.", "Together these used 2.3 vCPU-hours."]}}